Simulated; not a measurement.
{"formula": "Hg3In2Se6", "space_group": "R3", "property": "orbital make-up of the electronic states", "method": {"name": "r²SCAN+rVV10, with Löwdin's projections of the states", "program": "our DFT code", "known_error": "In our tests on 61 crystals, our DFT code and VASP agreed within 0.05 eV on a centre and 1 point on a share nine times in ten, but another choice of orbitals often changes a share by 10 to 60% of itself, and typically moves a centre by 0.1 eV, or by 0.3 for an early metal's d and 0.7 for a metal's p."}, "notes": ["Our DFT code projects the states on free atoms' orbitals, made orthogonal by Löwdin's method, and our own script averages over energy, so counts and shares are approximate.", "A shell's centre is the mean energy of the middle 80% of its filled states, over all its element's atoms, and its marks are the means around their 10% and 90% points. Its count includes its share of the bonds, so a formally empty shell has one too.", "Energies are from the valence-band top, and states are counted down to −17 eV. A shell may have gaps between its marks, so its centre is a mean and needn't be a level. Weight in a distant band can pull a mark far out, and the centre too.", "The shares of the highest filled and the lowest empty state are means over any states that are degenerate with them. Those within 0.3 eV can differ, since a flatter band nearby can outweigh that state.", "These states are calculated without spin–orbit coupling, which would split Hg 5d, In 5p and Se 4p.", "The remaining notes are on the crystal's structure and ground state.", "With spin–orbit coupling a gap in r²SCAN+rVV10 is usually too narrow, so it needn't be nearer the real one than the gap without."], "caution": "Some of these results are doubtful; see the notes after them.", "values": {"filled_shells": {"Hg 5d": {"electrons_per_atom": 9.9, "centre_eV": -6.5, "lower_mark_eV": -6.9, "upper_mark_eV": -5.3}, "In 5s": {"electrons_per_atom": 1.0, "centre_eV": -6.19, "lower_mark_eV": -12.8, "upper_mark_eV": -3.9}, "In 5p": {"electrons_per_atom": 1.6, "centre_eV": null, "lower_mark_eV": null, "upper_mark_eV": -1.7}, "Se 4p": {"electrons_per_atom": 4.7, "centre_eV": -2.41, "lower_mark_eV": -5.7, "upper_mark_eV": -0.7}}, "shares_within_0.3_eV_of_the_valence_band_top_percent": {"Se 4p": 88, "Hg 5d": 9, "In 5p": 1, "the rest": 3}, "shares_within_0.3_eV_of_the_conduction_band_bottom_percent": {"Se 4p": 36, "In 5s": 20, "Hg 5d": 1, "In 5p": 1, "the rest": 43}, "shares_of_the_highest_filled_state_percent": {"Se 4p": 89, "Hg 5d": 9, "the rest": 2}, "shares_of_the_lowest_empty_state_percent": {"Se 4p": 28, "In 5s": 21, "Hg 5d": 1, "the rest": 50}}, "structure": {"cell": {"a": 7.307, "c": 20.581}, "sites": [["Hg", "9b", 0.0032, 0.297, 0], ["In", "3a", 0, 0, 0.1659], ["In", "3a", 0, 0, 0.4978], ["Se", "3a", 0, 0, 0.2917], ["Se", "3a", 0, 0, 0.624], ["Se", "3a", 0, 0, 0.9318], ["Se", "9b", 0.0016, 0.3164, 0.7936]], "relaxed_in": "r²SCAN+rVV10", "starting_structure": "a calculated one, made by putting other elements into a structure from the Materials Project or the Crystallography Open Database and relaxing it with the learned potential PET-OMat"}, "ground_state": {"method": "r²SCAN+rVV10", "program": "our DFT code", "energy_above_hull_meV_per_atom": 22, "magnetic_order": "none"}, "notes_on_the_results": {"notes": ["Part of In 5p lies far down, among the s bands, which pull its lower mark down to −12.9 eV, and can pull its centre too, which comes out at −5.46 eV, so neither is given as a value.", "At the conduction-band bottom the band is so light that few k-points lie near it, so the shares within 0.3 eV of it may be off by 10 points.", "The rest of the states lies in shells that aren't named, such as most elements' outer s, or in no orbital, as between the atoms. At the conduction-band bottom it is so large that the named shells are a poor description. Most metals' empty p shells aren't projected on, so their neighbours' counts and shares take in part of that weight.", "The remaining notes are on the crystal's structure and ground state.", "In r²SCAN+rVV10, a gap as narrow as this crystal's is often half the real one, or less."]}, "run_times": {"this_property": ["Our DFT code, r²SCAN+rVV10 single point with density of states (11 atoms, 5×5×5 k-mesh, 9×9×9 k-mesh for the density of states): 67 s on 16 vCPUs (Intel Xeon)."]}}